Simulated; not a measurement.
{"material": "amorphous Ge₈₂Zn₁₃Si₅ oxide", "family": "optical oxide films and glasses", "design": {"base": "Ge", "second": "Zn", "second_percent": 13, "third": "Si", "third_percent": 5, "fourth": null, "fourth_percent": 0}, "nominal_atomic_percent": {"Ge": 28.57, "O": 65.16, "Si": 1.74, "Zn": 4.53}, "method": "One cell of this glass, which learned potentials quenched from the melt and DFT then relaxed. One cell's values scatter about the glass's. Springs kept the hot anions from pairing. So fast a quench leaves more disorder than a real glass has, and the composition may really crystallise or unmix. VASP then calculated the cells in r²SCAN+rVV10 at one k-point, without spin. A cell counts as relaxed if no force is over 0.15 eV/Å. A learned potential proposes how the ions follow a strain or a field, and directions in which it slides are pinned. That can leave one cell's modulus a fifth too high. The moduli are Voigt's averages, an upper bound. Neighbours are counted within 1.32 times the cation's usual distance to its three nearest anions, and their means are over the cations. The mean bond length averages each kind of bond's median. The formation energy is from the elements' crystals and molecules, whose runs had their own cutoff and k-meshes, with no correction. The electrons' responses are plain r²SCAN's. The spectrum is of independent electrons on a finer mesh, with the empty bands raised by HSE06's shift. Tauc's line is fitted where α is 30,000 to 200,000 per cm, and no gap is given where it ends well below the cells' lowest transitions. The index is at 633 nm, from ε∞ in a finite field, with that spectrum's dispersion.", "check_against_measurements": {"summary": "Against measurements on dense films and bulk glasses of oxides and oxynitrides, this method's mean error, and its root-mean-square error in a change, were: density 1% low and 5% (45 cases); Young's modulus 18% low and 21% (29 cases); index 1% high and 3% (34 cases); dielectric constant κ 3% low and 37% (76 cases); Tauc gap 13% low and 23% (31 cases, and 1 with no value). Over amorphous materials of all sorts, they were 1% high and 2% for 50 bond lengths, and 1% high and 13% for 53 coordination numbers. No formation energy or thermal conductivity was compared.", "properties": {"density": {"bar": "met", "least_change_taken_as_resolved": "12%"}, "Young's modulus": {"bar": "missed, with an error in a change of 21% (23% among films), against a bar of 11% and 64% for predicting no change", "least_change_taken_as_resolved": "26%"}, "refractive index": {"bar": "missed, with an error in a change of 4.1% among films, against a bar of 3.5% and 19% for predicting no change", "least_change_taken_as_resolved": "7%"}, "dielectric constant κ": {"bar": "missed, with an error in a change of 37% (45% among films), against a bar of 15% and 90% for predicting no change", "least_change_taken_as_resolved": "57%"}, "Tauc gap": {"bar": "missed, with an error in a change of 23%, against a bar of 9% and 39% for predicting no change", "least_change_taken_as_resolved": "26%"}, "mean bond length": {"bar": "missed, with an error in a change of 2.7% among films, against a bar of 2% and 22% for predicting no change", "least_change_taken_as_resolved": "4%"}, "mean coordination number": {"bar": "missed, with an error in a change of 13% (15% among films), against a bar of 10% and 69% for predicting no change", "least_change_taken_as_resolved": "17%"}}}, "atoms_in_the_cell": {"Ge": 29, "O": 66, "Si": 2, "Zn": 4}, "density_g_per_cm3": 4.211, "youngs_modulus_gpa": 63.589, "mean_coordination": 4.257, "mean_bond_length_angstrom": 1.788, "formation_energy_ev_per_atom": -1.765, "static_dielectric_constant": 8.407, "refractive_index": 1.749, "tauc_gap_ev": 4.063, "bulk_modulus_gpa": 38.623, "shear_modulus_gpa": 25.942, "electronic_dielectric_constant": 2.986, "hse06_gap_between_levels_at_gamma_ev": 3.52, "failures": [], "structure_from_the_learned_potential": {"cubic_cell_side_angstrom": 11.42, "positions_angstrom": {"Ge": [[5.379, 4.712, 9.214], [2.917, 9.347, 6.712], [1.604, 6.462, 7.651], [5.871, 9.526, 1.93], [6.438, 5.68, 4.846], [7.033, 2.251, 10.278], [3.922, 4.429, 6.511], [8.531, 3.118, 1.532], [10.376, 10.475, 10.061], [5.369, 10.856, 6.431], [3.507, 4.868, 0.469], [6.949, 7.44, 9.057], [7.461, 8.562, 6.101], [9.936, 0.911, 5.495], [3.795, 11.146, 3.591], [4.53, 0.503, 9.291], [7.574, 2.899, 4.565], [1.674, 8.979, 3.907], [11.02, 4.706, 6.36], [10.066, 9.459, 4.389], [4.519, 9.011, 10.64], [10.969, 3.547, 8.851], [1.22, 9.738, 8.83], [9.111, 9.025, 1.343], [8.099, 6.158, 0.153], [1.81, 7.276, 10.784], [2.481, 2.134, 1.834], [1.587, 1.389, 10.374], [11.265, 3.805, 2.984]], "O": [[11.19, 5.216, 2.01], [6.422, 7.257, 5.578], [5.355, 0.597, 7.728], [4.611, 9.39, 7.079], [6.136, 8.585, 10.084], [3.024, 1.397, 9.351], [9.52, 11.092, 4.313], [3.454, 3.162, 0.841], [0.192, 7.296, 0.085], [4.843, 3.763, 7.843], [3.09, 3.047, 5.796], [10.456, 1.882, 8.554], [9.033, 0.418, 6.93], [5.334, 7.952, 2.413], [8.071, 2.007, 0.247], [8.999, 11.357, 9.544], [5.649, 1.187, 10.447], [0.215, 1.061, 5.63], [7.726, 8.368, 7.807], [9.186, 2.364, 4.909], [4.874, 10.025, 0.611], [8.251, 6.651, 9.917], [10.353, 4.629, 10.028], [1.978, 5.655, 0.385], [7.775, 2.013, 8.721], [0.59, 11.347, 9.871], [9.779, 4.253, 7.444], [4.087, 0.104, 5.327], [3.629, 7.558, 11.039], [7.588, 9.767, 1.719], [7.67, 4.536, 5.274], [1.369, 2.918, 2.907], [3.988, 10.285, 9.562], [7.347, 3.018, 2.804], [5.891, 6.195, 8.436], [1.596, 7.623, 2.931], [3.062, 5.876, 6.903], [10.902, 9.383, 8.786], [4.353, 5.517, 1.847], [10.073, 9.987, 0.262], [1.455, 6.225, 9.337], [5.391, 10.599, 3.213], [10.094, 2.707, 2.23], [1.849, 0.992, 0.667], [0.291, 9.338, 4.95], [2.985, 8.841, 5.073], [1.922, 8.228, 7.669], [0.841, 2.91, 10.131], [2.298, 10.45, 3.085], [2.015, 10.653, 7.52], [4.905, 4.857, 5.117], [0.252, 6.338, 6.55], [6.413, 6.39, 0.543], [6.579, 3.944, 10.221], [8.981, 8.405, 5.256], [3.631, 1.426, 3.039], [0.836, 3.814, 7.445], [8.688, 4.687, 0.798], [9.022, 7.32, 1.081], [4.023, 4.951, 10.236], [10.203, 8.864, 2.726], [6.275, 1.933, 5.142], [6.829, 10.182, 5.761], [1.821, 9.035, 10.277], [11.282, 4.212, 4.708], [6.644, 5.853, 3.126]], "Si": [[9.066, 1.104, 8.389], [5.665, 6.427, 1.981]], "Zn": [[0.073, 7.133, 1.994], [1.375, 2.33, 6.227], [0.012, 5.184, 0.0], [4.495, 2.233, 4.763]]}}, "structure_relaxed_by_dft": {"cubic_cell_side_angstrom": 11.113, "positions_angstrom": {"Ge": [[5.575, 4.716, 8.788], [3.134, 9.41, 6.383], [1.721, 6.468, 7.431], [5.813, 9.137, 1.738], [6.204, 5.659, 4.575], [6.708, 2.109, 9.928], [3.933, 4.398, 6.236], [8.166, 2.739, 1.594], [10.131, 9.902, 9.727], [5.386, 0.019, 6.064], [3.573, 4.575, 0.25], [6.97, 7.617, 8.96], [7.195, 8.574, 5.913], [9.803, 0.88, 5.5], [3.707, 10.551, 3.301], [4.066, 0.862, 8.9], [7.15, 2.659, 4.606], [1.732, 8.385, 3.882], [10.748, 4.579, 6.24], [9.929, 9.177, 4.329], [4.365, 9.064, 10.303], [10.2, 3.7, 8.747], [1.287, 9.576, 8.445], [9.065, 8.496, 1.274], [8.366, 5.721, 11.005], [1.763, 7.237, 10.505], [2.265, 1.902, 1.736], [1.151, 1.503, 10.086], [10.892, 3.428, 3.018]], "O": [[11.016, 4.712, 1.897], [6.181, 7.217, 5.384], [4.626, 1.085, 7.284], [4.794, 9.558, 6.874], [6.044, 8.77, 9.903], [2.458, 1.683, 8.854], [9.532, 10.859, 4.187], [2.974, 2.961, 0.575], [0.264, 7.076, 0.278], [5.217, 3.86, 7.299], [2.886, 3.052, 5.802], [9.455, 2.118, 8.758], [9.199, 0.126, 6.974], [5.139, 7.536, 1.789], [7.633, 1.7, 0.25], [8.667, 10.758, 9.45], [5.026, 1.624, 10.147], [0.294, 1.444, 5.599], [7.554, 8.535, 7.603], [8.635, 2.168, 5.321], [4.669, 9.971, 0.685], [8.413, 7.102, 9.784], [9.727, 4.826, 10.08], [2.174, 5.567, 0.277], [7.075, 1.265, 8.413], [0.342, 0.084, 9.34], [9.39, 4.6, 7.359], [3.748, 11.071, 5.043], [3.571, 7.517, 10.405], [7.537, 9.291, 1.623], [7.197, 4.336, 5.165], [1.327, 2.547, 3.052], [3.635, 10.322, 9.298], [6.959, 2.54, 2.862], [5.979, 6.326, 8.317], [1.552, 6.868, 3.191], [3.249, 5.752, 7.066], [10.701, 9.016, 8.314], [4.694, 4.912, 1.529], [10.023, 9.553, 0.29], [1.218, 6.258, 9.058], [5.339, 9.968, 3.215], [9.692, 2.281, 2.391], [1.466, 0.847, 0.582], [0.445, 8.99, 4.955], [3.142, 8.431, 4.946], [2.21, 8.209, 7.483], [0.358, 3.057, 10.095], [2.251, 9.759, 2.805], [1.991, 10.602, 7.136], [4.583, 4.93, 4.686], [0.536, 6.113, 6.201], [6.585, 6.091, 0.142], [6.885, 3.835, 9.583], [8.706, 8.208, 5.083], [3.571, 1.16, 2.723], [0.542, 3.608, 7.502], [8.209, 4.349, 1.05], [9.006, 6.759, 1.231], [4.128, 4.512, 9.724], [10.118, 8.504, 2.711], [5.74, 1.647, 5.075], [6.855, 10.295, 5.54], [1.538, 9.018, 10.088], [10.536, 4.169, 4.571], [6.707, 5.838, 2.917]], "Si": [[8.634, 0.805, 8.312], [5.829, 6.073, 1.574]], "Zn": [[0.007, 6.638, 2.146], [1.581, 1.956, 6.889], [0.311, 4.91, 0.01], [3.845, 2.034, 4.534]]}}, "run_times": ["melt and quench on the learned potential PET-MAD-S 1.6 (with VASP's single points, to correct its pressure), 6 runs (98 to 101 atoms): 7,226 to 8,231 s each on 4 vCPUs (AMD EPYC).", "r²SCAN+rVV10 relaxation in VASP, 6 runs (98 to 101 atoms): 859 to 4,723 s each on 16 vCPUs (AMD EPYC, Intel Xeon).", "r²SCAN response to a field in VASP, 4 runs (98 to 101 atoms): 2,285 to 3,985 s each on 16 vCPUs (AMD EPYC, Intel Xeon).", "r²SCAN+rVV10 force constants in VASP, 4 runs (98 to 101 atoms): 1,073 to 2,053 s each on 16 vCPUs (AMD EPYC, Intel Xeon).", "r²SCAN+rVV10 elastic constants in VASP, 6 runs (98 to 101 atoms): 1,996 to 3,787 s each on 16 vCPUs (AMD EPYC, Intel Xeon).", "HSE06 levels in VASP, 4 runs (98 to 101 atoms): 355 to 480 s each on 16 vCPUs (AMD EPYC, Intel Xeon).", "r²SCAN optical spectrum in VASP, 4 runs (98 to 101 atoms): 829 to 1,125 s each on 16 vCPUs (AMD EPYC, Intel Xeon).", "r²SCAN response to a field in VASP (again, by damped steps, as the Born charges had missed their sum rule) (100 atoms): 3,002 s on 16 vCPUs (Intel Xeon)."]}